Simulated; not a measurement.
{"formula": "HfZrAs2Se2", "space_group": "Imm2", "property": "relaxed structure and formation energy", "method": {"name": "r²SCAN", "program": "dft", "known_error": "On compounds other than oxides and halides in our tests, it missed measured formation enthalpies by 0.06 eV per atom and volumes by 1.6% on average. Its competing phases and elements may have used any of our builds. Put on one zero, their energies agreed within 0.13 meV per atom in nine of ten, but about one magnetic run in fifty ended in another state."}, "notes": ["A learned potential took the relaxation's first steps, and DFT finished it. No distortion of lower symmetry was looked for, except any that an order of spins or orbitals brings, so the crystal may be unstable against one.", "The values with spin–orbit coupling rest on a further run, with no atom moved. All the others leave it out.", "The hull is built from a list of measured and predicted phases of these elements, in the same method. Most of those were relaxed by a learned potential and then loosely by DFT, which in a few left the potential's cell as it was.", "In our tests the cohesive energies of 22 transition metals missed by 0.4 eV per atom on average, and a compound carries its elements' errors in proportion.", "The states at the Fermi level are averaged over about 0.1 eV.", "A label such as Se1 counts that element's sites, in the structure's order.", "Our list of phases has no other structure of this formula, so none was compared."], "structure": {"cell": {"a": 3.672, "b": 5.219, "c": 12.787}, "sites": [["Hf", "2a", 0, 0, 0], ["Zr", "2a", 0, 0, 0.2633], ["As", "4d", 0, 0.2377, 0.631], ["Se", "2b", 0, 0.5, 0.3442], ["Se", "2b", 0, 0.5, 0.9222]], "relaxed_in": "r²SCAN", "before_relaxation": {"source": "a calculated one from the Open Quantum Materials Database", "space_group": "Imm2", "cell": {"a": 3.663, "b": 5.254, "c": 12.814}, "sites": [["Hf", "2a", 0, 0, 0], ["Zr", "2a", 0, 0, 0.263], ["As", "4d", 0, 0.2391, 0.6307], ["Se", "2b", 0, 0.5, 0.3428], ["Se", "2b", 0, 0.5, 0.9239]]}}, "values": {"formation_energy_eV_per_atom": -1.233, "energy_above_hull_meV_per_atom": 23, "cohesive_energy_eV_per_atom": 5.04, "band_gap_eV": 0.0, "states_at_fermi_level_per_eV_per_atom": 0.14, "unenhanced_sommerfeld_coefficient_mJ_per_K2_per_mol_of_atoms": 0.32, "density_g_per_cm3": 7.83, "volume_Å3_per_atom": 20.42, "magnetic_order": "none", "formation_energy_with_spin_orbit_eV_per_atom": -1.233, "band_gap_with_spin_orbit_eV": 0.0, "states_at_fermi_level_with_spin_orbit_per_eV_per_atom": 0.12, "dimensions_of_bonding": 3, "is_polar": true, "nearest_neighbours_Å": {"As–As": 2.48, "Hf–Se": 2.71, "Zr–Se": 2.74}, "neighbours": {"Hf": "4 Se (2 at 2.71 and 2 at 2.79 Å), 4 As at 2.84 Å and 1 Zr at 3.37 Å", "Zr": "4 Se (2 at 2.74 and 2 at 2.81 Å), 4 As at 2.85 Å and 1 Hf at 3.37 Å", "As": "2 As at 2.48 and 2.74 Å, 2 Hf at 2.84 Å and 2 Zr at 2.85 Å", "Se1": "2 Hf at 2.71 Å and 2 Zr at 2.81 Å", "Se2": "2 Zr at 2.74 Å and 2 Hf at 2.79 Å"}, "shortest_distances_of_other_pairs_Å": {"Hf–Hf": 3.67, "Zr–Zr": 3.67}, "lowest_mixture_of_other_formulas": [{"formula": "ZrAs2", "space_group": "Pnma", "share_of_atoms": 0.5, "formation_energy_eV_per_atom": -0.959, "structure_is_from": "the Materials Project"}, {"formula": "HfSe2", "space_group": "P-3m1", "share_of_atoms": 0.5, "formation_energy_eV_per_atom": -1.554, "structure_is_from": "the Materials Project"}], "energy_above_that_mixture_meV_per_atom": 23}, "notes_on_the_results": {"notes": ["Through its 4 As and 4 Se, Hf shares faces with 2 Hf and 1 Zr, edges with 6 Zr, and corners with 2 Hf. Through its 4 As and 4 Se, Zr shares faces with 1 Hf and 2 Zr, edges with 6 Hf, and corners with 2 Zr.", "The formation energy is relative to hcp Hf, ω-Zr (lower in r²SCAN than its usual form), black As (not its usual form) and trigonal Se.", "No lower state came from starting with parallel spins.", "It has no gap, as the valence and conduction bands overlap, by at least 0.32 eV.", "With spin–orbit coupling it has no gap, as the valence and conduction bands overlap by at least 0.31 eV. Without it there is none, as they overlap by at least 0.32 eV. The two overlaps come from different k-points, so a change in them needn't all be the coupling's."]}, "run_times": {"relaxation_and_ground_state": ["The learned potential PET-MAD, first guess at the structure, which DFT may not use (6 atoms): 10 s on 4 vCPUs (AMD EPYC).", "r²SCAN single point, 5 runs (6 atoms): from 6 s (320 k-points, light settings) to 20 s (320 k-points, spin-polarised, light settings) on 4 vCPUs (AMD EPYC), summing to 63 s.", "r²SCAN relaxation (6 atoms, 320 k-points, 7 steps): 18 s on 4 vCPUs (AMD EPYC).", "r²SCAN single point with band energies, 2 runs (6 atoms, 432 k-points): 14 s (bands at 306 k-points) and 23 s (bands at 960 k-points) on 16 vCPUs (AMD EPYC).", "r²SCAN single point with band energies, 2 runs (6 atoms, 432 k-points): 16 s (bands at 27 k-points) and 20 s (bands at 52 k-points) on 4 vCPUs (AMD EPYC).", "r²SCAN single point with density of states (6 atoms, 243 k-points, 1,944-point k-mesh for the density of states): 11 s on 16 vCPUs (AMD EPYC).", "r²SCAN+SOC single point with density of states (6 atoms, 243 k-points, 1,944-point k-mesh for the density of states): 38 s on 16 vCPUs (AMD EPYC).", "r²SCAN+SOC single point with band energies (6 atoms, 243 k-points, bands at 12 k-points): 13 s on 16 vCPUs (AMD EPYC).", "Together these used 35 vCPU-minutes."]}}